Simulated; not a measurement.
{"formula": "InGa7As8", "space_group": "F-43m", "property": "lattice thermal conductivity", "of": {"temperature_K": 300}, "method": {"name": "the phonons' Boltzmann equation with three-phonon, four-phonon and isotope scattering, and wave-like tunnelling between branches, on forces from r²SCAN", "program": "The DFT code, phono3py 4.13 and FourPhonon 1.3, with our own scripts for the force constants", "known_error": "In our test of r²SCAN near 300 K on 44 crystals that are bonded in three dimensions, it lay typically 13% above single crystals' measured values and 50% above polycrystals', and one in ten was off by a factor of 2."}, "notes": ["The conductivity is the ordered model's. Scattering by disorder is left out, so the disordered alloy's may be several times lower, above all where it mixes unlike masses.", "The conductivity is a mean over directions, for the perfect lattice as it is at 0 K, whether or not that survives to this temperature.", "The force constants were fitted to the forces in 54 randomly displaced supercells, with Born charges found by perturbation theory with r²SCAN.", "The strongest bonds set the cubic forces' share, which says little of a loosely held atom.", "The carriers' medians are weighted by the heat that each mode carries, and that of the free path needn't be the product of the other two. These medians follow whichever modes still carry the heat, so more scattering can raise them.", "Branches are counted from the lowest at each wavevector.", "The phonons' mesh has 343 wavevectors, and a listed mode's share of the heat is that of all its equivalent wavevectors together. The modes nearest Γ also stand for the longer waves that the mesh misses, so their shares, and those of the lowest frequencies, depend on the mesh.", "Tunnelling between branches is in the conductivity, and is left out of the shares of the heat and of the medians. Tunnelling isn't calculated again for any figure in grains, with one isotope or without four-phonon scattering.", "The grains' walls are taken to scatter every phonon.", "This cell is nearly made up of copies of a smaller one, whose branches it folds together, so tunnelling's share isn't settled. In our test, on structures that a learned potential relaxed and with its forces, practically pure MgO, Si and AlN in cells of 16 to 64 atoms got 11 to 25% less conductivity than in their own cells, and up to 22% of it counted as tunnelling, against under 1%.", "Wavevectors q are in the reciprocal axes of the conventional cell."], "values": {"conductivity_W_per_m_K": 25, "isotopically_pure_conductivity_W_per_m_K": 25, "conductivity_in_100_nm_grains_W_per_m_K": 9.6, "lattice_thermal_diffusivity_mm2_per_s": 15, "isochoric_heat_capacity_MJ_per_m3_K": 1.65, "heat_carriers": {"median_free_path_nm": 260, "median_speed_km_per_s": 2.4, "median_lifetime_ps": 85, "percent_of_heat_capacity_that_carries_half_the_heat": 1.4}, "frequency_below_which_heat_is_carried_cm-1": {"50%": 49, "90%": 114}, "percent_of_heat_by_frequency_cm-1": {"0 to 20": 8, "20 to 40": 37, "40 to 60": 18, "60 to 80": 12, "80 to 100": 10, "100 to 120": 6, "120 to 140": 3, "140 to 160": 2, "over 160": 4}, "percent_of_heat_by_branch": {"1": 24, "2": 18, "3": 21, "4": 3, "5": 3, "6": 1, "7 to 48": 29}, "modes_that_carry_the_most_heat": [{"branch": 3, "at": "q = (2/7, 0, 0)", "equivalent_wavevectors": 6, "frequency_cm-1": 38, "speed_km_per_s": 4.5, "lifetime_ps": 310, "percent_of_heat": 8.4}, {"branch": 3, "at": "q = (1/7, 1/7, 1/7)", "equivalent_wavevectors": 8, "frequency_cm-1": 38, "speed_km_per_s": 5.1, "lifetime_ps": 150, "percent_of_heat": 7.4}, {"branch": 1, "at": "q = (3/7, 1/7, 1/7)", "equivalent_wavevectors": 24, "frequency_cm-1": 37, "speed_km_per_s": 2.7, "lifetime_ps": 140, "percent_of_heat": 4.3}, {"branch": 2, "at": "q = (1/7, 1/7, 1/7)", "equivalent_wavevectors": 8, "frequency_cm-1": 18, "speed_km_per_s": 2.4, "lifetime_ps": 360, "percent_of_heat": 4.0}, {"branch": 1, "at": "q = (1/7, 1/7, 1/7)", "equivalent_wavevectors": 8, "frequency_cm-1": 18, "speed_km_per_s": 2.4, "lifetime_ps": 360, "percent_of_heat": 4.0}, {"branch": 1, "at": "q = (2/7, 2/7, 0)", "equivalent_wavevectors": 12, "frequency_cm-1": 27, "speed_km_per_s": 2.2, "lifetime_ps": 360, "percent_of_heat": 3.7}, {"branch": 3, "at": "q = (2/7, 2/7, 0)", "equivalent_wavevectors": 12, "frequency_cm-1": 57, "speed_km_per_s": 4.1, "lifetime_ps": 81, "percent_of_heat": 3.0}, {"branch": 5, "at": "q = (3/7, 1/7, 1/7)", "equivalent_wavevectors": 24, "frequency_cm-1": 65, "speed_km_per_s": 3.8, "lifetime_ps": 49, "percent_of_heat": 2.8}], "heat_capacity_weighted_anharmonic_linewidth_percent_of_frequency": 0.54, "cubic_forces_at_classical_thermal_displacements_percent_of_harmonic": 16, "four_phonon_percent_of_heat_carrying_phonons_scattering": 10, "tunnelling_percent_of_conductivity": null}, "structure": {"cell": {"a": 11.448}, "sites": [["In", "4a", 0, 0, 0], ["Ga", "4b", 0.5, 0.5, 0.5], ["Ga", "24g", 0.0001, 0.25, 0.25], ["As", "16e", 0.1298, 0.1298, 0.1298], ["As", "16e", 0.625, 0.625, 0.625]], "relaxed_in": "r²SCAN", "starting_structure": "an ordered model of a disordered alloy, made by putting other elements into a structure from the Materials Project or the Crystallography Open Database and relaxing it with the learned potential PET-OMat"}, "ground_state": {"method": "r²SCAN", "program": "dft", "energy_above_hull_meV_per_atom": 14, "magnetic_order": "none"}, "notes_on_the_results": {"notes": ["The conductivity would be 11% higher without four-phonon scattering, and 2% lower in the relaxation-time approximation.", "Our own correction for the longest sound waves, which phono3py's mesh samples poorly, gives 14% of the conductivity.", "A separate calculation of its harmonic spectrum, by frozen waves, found no imaginary mode at its own wavevectors.", "The remaining notes are on the crystal's structure and ground state.", "At its size, the gap in r²SCAN is typically 20 to 40% too narrow, by our tests, and can be under half the real one."]}, "run_times": {"this_property": ["Drawing of randomly displaced supercells: 1 s on 4 vCPUs (AMD EPYC).", "r²SCAN single point, 6 runs (48 atoms, 4 k-points): 27 to 29 s each on 4 vCPUs (AMD EPYC), summing to 2.8 min.", "r²SCAN single point, 52 runs: from 15 s (64 atoms, 4 k-points) to 72 s (80 atoms, 12 k-points) on 16 vCPUs (AMD EPYC), summing to 24 min.", "r²SCAN DFPT permittivity and Born charges with their ground state (16 atoms, 5×5×5 k-mesh, 5×5×5 k-mesh for the density and further k-points of its own for the field's response): 60 s on 16 vCPUs (AMD EPYC).", "phono3py and FourPhonon, phonon Boltzmann transport with three-phonon scattering and randomly sampled four-phonon processes, after a fit of force constants to given forces (16 atoms, 343 three-phonon q-points): 52 s on 16 vCPUs (Intel Xeon).", "Together these used 7.0 vCPU-hours."]}}